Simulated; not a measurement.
{"formula": "CrSnTaO6", "space_group": "P-31c", "property": "Mössbauer parameters", "of": {"nucleus": "119Sn"}, "method": {"name": "r²SCAN", "program": "dft", "known_error": "In our tests its isomer shifts missed 27 measured ones by 0.12 mm/s on average, and its splittings were typically a quarter off, and too large for tin(II)."}, "notes": ["The parameters are for atoms at rest. Velocities are for the γ ray of 23.87 keV. They are calculated without the U, on the structure and in the magnetic order that r²SCAN+U gave. The splitting has the sign of eQVzz, for the excited level's tabulated quadrupole moment Q of −132 mb (Stone, IAEA, INDC(NDS)-0833, 2021).", "The hyperfine field rests on the calculated magnetic order, leaves out its orbital and dipolar parts, and isn't given as a value. At Sb in Pd₂MnSb it was 15% too large (Phys. Rev. C 13, OSTI 7362589).", "The isomer shift is against CaSnO₃ or SnO₂, from the density at the nucleus by a straight line that is fitted to the measured shifts of 27 sites. How well it ranks similar crystals hasn't been tested.", "Spin–orbit coupling is left out, which can move the gradients at and beside Sn and Ta. In our tests it moved some heavy elements' by next to nothing, and Bi's in Bi₂Se₃ by over half.", "The gradients are those of the magnetic state, whose order, uneven filling of the orbitals or slight distortion can give a site a gradient or an asymmetry that the structure's symmetry forbids.", "The remaining notes are on the crystal's structure and ground state.", "In our tests on oxides, the gap in r²SCAN with a U missed measured ones by 0.5 eV on average, and was about as often too wide as too narrow.", "r²SCAN+U can choose the wrong magnetic order, or give one to a crystal that really has none."], "structure": {"cell": {"a": 5.161, "c": 8.7}, "sites": [["Cr", "2b", 0, 0, 0], ["Sn", "2c", "1/3", "2/3", 0.25], ["Ta", "2d", "2/3", "1/3", 0.25], ["O", "12i", 0.0121, 0.3386, 0.6266]], "relaxed_in": "r²SCAN+U (U = 1 eV on Cr)", "starting_structure": "a calculated one from the Alexandria database"}, "values": {"sites": {"Sn": {"isomer_shift_mm_per_s": 0.13, "quadrupole_splitting_mm_per_s": -0.4, "Vzz_1e21_V_per_m2": 4.8, "asymmetry": 0.0, "Vzz_axis": "along c", "contact_hyperfine_field_T": null}}}, "ground_state": {"method": "r²SCAN+U", "program": "dft", "energy_above_hull_meV_per_atom": 177, "magnetic_order": "antiferromagnetic"}, "notes_on_the_results": {"notes": ["At Sn the calculation gives a contact hyperfine field of zero.", "By Löwdin's projections, Sn's valence shell holds 0.82 s and 1.49 p electrons, of which the p orbital along the axis of Vzz holds 0.48 electrons, and the two across it 0.51 each on average. These counts move charge from anions to cations, so they compare only between sites with like neighbours, and to about 0.03 electron. In our tests an imbalance of under 0.2 electron followed the gradient poorly. In a few test crystals an s electron was worth about +3.6 mm/s of shift, and a p electron −0.4."]}, "run_times": {"this_property": ["r²SCAN single point, 2 runs (36 atoms, spin-polarised): 14 s (24 k-points) and 28 s (90 k-points) on 16 vCPUs (AMD EPYC).", "r²SCAN single point with electric field gradients (36 atoms, 90 k-points, spin-polarised): 28 s on 16 vCPUs (AMD EPYC).", "r²SCAN single point (36 atoms, 90 k-points, spin-polarised): 42 s on 16 vCPUs (AMD EPYC).", "Together these used 30 vCPU-minutes."]}}